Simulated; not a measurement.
{"fragment": "C2H6", "formula": "C2H6", "face": "RuAl(110)", "about": "Part of a network of reactions for the thermal atomic layer deposition of RuAl on itself. The slab was cut from the crystal at rev-vdW-DF2's lattice (a = 2.993 Å), and is 6.3 Å thick, with its lowest 50% of atoms held and Al and Ru outermost. In rev-vdW-DF2 its surface energy is 42% above that of the lowest face that was tried, (100), at chemical potentials midway between those of the film's equilibria with its two neighbouring solids. In rev-vdW-DF2's tests of this slab with Cl, CO and an adatom, a finer k-mesh than the energies' moved an energy of adsorption by up to 0.007 eV (0.4%), a wider cell (where the site was the same) by 0.01 eV (0.6%), and more held layers by 0.05 eV (2.7%), where the percentages are of those energies' mean size. The clean slab has no moment in rev-vdW-DF2, but r²SCAN+rVV10 has a magnetic state that is 1 meV an atom lower, which isn't used.", "method": "Plane-wave PAW DFT. rev-vdW-DF2 made the structures and vibrations, from starts that learned potentials proposed, and r²SCAN+rVV10, optB88-vdW and RPBE are single points on those structures. optB88-vdW is close kin to rev-vdW-DF2, so their agreement shows little, and RPBE has no dispersion, so it binds large fragments too weakly. A star marks what is adsorbed. Each fragment is alone in its cell on a clean face, where a film that grows is crowded and rough. Energies are electronic, with no zero-point energy unless they say so. The slab is Al32Ru32, with its lowest 32 atoms held, in a cell of 1.01 nm² by 25 Å, with a dipole correction. Its k-mesh is 2×2 shifted for structures and 3×3 for energies, which are extrapolated from a Gaussian smearing of 0.2 eV. Each energy had a search for lower electronic states. rev-vdW-DF2's also tested for a magnet, and the other methods have spin only where it found one. Free molecules and solids were relaxed in rev-vdW-DF2 too, in cells and meshes of their own, and each method has one cutoff for them and the slab. Atoms count as bonded within 1.22 times the sum of their covalent radii plus 0.1 Å, and hollows of different stacking aren't told apart. Wavenumbers are with the slab held still, so by the reduced mass the stretch of a bond to one of its atoms is too low, by up to about half where that atom is much the lighter.", "search": "The learned potential PET-MAD relaxed 40 starts, which were made by docking it at random sites. It then tried 16 changes to the lowest. Another learned potential relaxed 96 more starts. DFT relaxed 5 of the proposed structures.", "known_errors": ["Against 9 binding energies of H, O and small molecules on Ru, Rh and Ir, derived from measurements, the mean absolute error was 0.33 eV (29% of the mean size) in rev-vdW-DF2, 0.49 (43%) in r²SCAN+rVV10, 0.33 (29%) in optB88-vdW and 0.29 (25%) in RPBE. In rev-vdW-DF2, all of them were too strong. RPBE's error is mostly that of NH₃ and two alkanes, which it binds too weakly or not at all. In rev-vdW-DF2, 7 differences between them of over 0.2 eV (0.61 on average) were 25% off, and 100% had the right sign. So rev-vdW-DF2 missed our pass mark (0.2 eV and 25%, with differences under 50% off and 85% right in sign). Trends between faces are barely tested. No measured case had a halogen, a precursor or a large ligand, or was on Mo or a compound.", "A random 75 early fragments were searched again, about three times as hard and from another seed. In rev-vdW-DF2 that found a state over 0.1 eV lower (3% of a mean formation energy) in 6 of them, by at most 0.8 eV. The larger ones among them had had about 50 to 65 starts on PET-MAD, where later ones have 112."], "adsorption_energy_eV": {"reaction": "C2H6(g) → C2H6*", "rev-vdW-DF2": -0.37, "r²SCAN+rVV10": -0.45, "optB88-vdW": -0.4, "RPBE": 0.2, "range": "0.65 eV, 183% of their mean size (0.08 eV without RPBE)", "signs": "differ, but only by RPBE's"}, "formation_energy_eV": {"reaction": "2 CH4(g) → C2H6* + H2(g)", "rev-vdW-DF2": 0.35, "r²SCAN+rVV10": 0.35, "optB88-vdW": 0.32, "RPBE": 1.02, "range": "0.70 eV, 137% of their mean size (0.03 eV without RPBE)", "signs": "agree"}, "desorption": {"about": "Whole, by detailed balance with an ideal gas, assuming that every collision sticks with no barrier, on 15 sites a nm². It may react sooner. The adsorbate's atoms vibrate harmonically on a rigid slab, with imaginary modes and those under 50 cm⁻¹ raised to that, which understates the entropy of what is loosely bound.", "°C": [200, 300, 400], "rev-vdW-DF2_zero_point_change_on_adsorbing_eV": -0.02, "free_energy_of_adsorption_at_10_Pa_eV": {"rev-vdW-DF2": [0.65, 0.85, 1.06], "r²SCAN+rVV10": [0.56, 0.77, 0.97], "optB88-vdW": [0.62, 0.82, 1.03]}, "log10_rate_constant_per_s": {"rev-vdW-DF2": [11.0, 11.6, 12.0], "r²SCAN+rVV10": [10.2, 10.9, 11.4], "optB88-vdW": [10.7, 11.4, 11.8], "range": [0.8, 0.7, 0.6]}, "unbound_at_this_structure_or_too_weakly_bound_for_a_rate_in": ["RPBE"]}, "in_rev-vdW-DF2": {"bonded": "no bond to the slab", "bonds_to_the_slab_Å": "none, and the nearest contact is 2.22 Å", "own_bonds_Å": {"C1–H2": 1.1, "C1–H3": 1.1, "C1–H4": 1.12, "C1–C5": 1.52, "C5–H6": 1.1, "C5–H7": 1.1, "C5–H8": 1.12}, "bader_charge_e": -0.01, "bader_charges_e": {"C1": 0.03, "H2": 0.0, "H3": 0.01, "H4": -0.04, "C5": 0.03, "H6": 0.01, "H7": 0.0, "H8": -0.04}, "work_function_eV": {"clean": 4.91, "with_it": 4.48}, "largest_move_of_a_slab_atom_Å": 0.04, "wavenumbers_cm-1": "40 53 91 110 160 224 348 759 787 986 1118 1163 1319 1333 1382 1385 1426 1429 2666 2685 2961 2968 3008 3023", "poses_and_their_eV_above_it_on_the_structures_mesh": [["no bond to the slab", 0.0], ["no bond to the slab", 0.03]], "structure_Å": "C1 0.00 0.00 3.10; H2 -0.85 0.70 3.10; H3 0.64 0.23 3.97; H4 0.63 0.23 2.20; C5 -0.45 -1.45 3.10; H6 -1.09 -1.68 3.97; H7 0.40 -2.15 3.10; H8 -1.08 -1.68 2.20"}, "run_times": ["a search for a fragment's poses with the learned potential PET-MAD (72 atoms): 177 s on 16 vCPUs (AMD EPYC).", "relaxations with a learned potential, and not DFT (72 atoms): 13 s on one shared H100.", "rev-vdW-DF2 relaxation of a slab, 6 runs (64 to 72 atoms): 22 to 221 s each on 16 vCPUs (AMD EPYC, Intel Xeon).", "rev-vdW-DF2 single point on a slab, with a search for lower electronic states, 3 runs (64 to 72 atoms): 15 to 615 s each on 16 vCPUs (AMD EPYC, Intel Xeon).", "r²SCAN+rVV10 single point on a slab, with a search for lower electronic states, 2 runs (64 to 72 atoms): 84 to 202 s each on 16 vCPUs (AMD EPYC, Intel Xeon).", "optB88-vdW single point on a slab, with a search for lower electronic states, 2 runs (64 to 72 atoms): 29 to 63 s each on 16 vCPUs (AMD EPYC).", "RPBE single point on a slab, with a search for lower electronic states, 2 runs (64 to 72 atoms): 24 to 27 s each on 16 vCPUs (AMD EPYC).", "rev-vdW-DF2 force constants of an adsorbate by finite differences in the DFT code, 2 runs (72 atoms): 234 to 486 s each on 16 vCPUs (AMD EPYC, Intel Xeon)."]}